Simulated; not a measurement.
{"formula": "YCu2Sn2", "space_group": "C2/m", "property": "optical response and colour of a metal", "method": {"name": "r²SCAN", "program": "dft", "known_error": "In our tests on 21 metals, its reflectance near 633 nm missed the measured one by 4 percentage points in the median, but by 19 to 28 in copper, TiN and AuAl₂, and in an earlier test by 38 in VN."}, "notes": ["The spectrum is that of independent particles, without local fields or spin–orbit coupling. The free electrons' damping isn't calculated, but taken as 0.1 eV. The transitions between bands are smeared by 0.1 eV, and their lifetimes, which would smooth peaks and dips, are left out.", "A reflectance is a flat surface's at normal incidence, and the colour is that of its mirror reflection in daylight. They and ε are means over polarisations. The film is free-standing and has that mean ε, and the sunlight is AM1.5G. The sphere is far smaller than the wavelength, and a value for a range is a mean over photon energy.", "r²SCAN puts the filled d bands of Cu too high, so any transitions from them begin too low, in a true metal by some tenths of an eV.", "The lowest plasmon is taken as the first energy at which ε₁ rises through zero with an ε₂ under 2, or under 5 if that zero is sharp. The strongest peak of energy loss can lie far higher. Over 8 eV ε₁ often grazes zero, so the plasmon can be many eV wide, and another zero could have counted. Its energy hasn't been tested against measurement.", "The remaining notes are on the crystal's structure and ground state.", "r²SCAN puts grey tin, the reference for Sn, about 0.1 eV per atom too far below white tin, the metal (against the real difference in Mehl et al., arXiv:2010.07168). So a metal's formation energy can be about 0.1 eV too high for each Sn atom, as our fit to measured intermetallics also finds, with a wide scatter. That changes its energy above the hull only where elemental Sn is a competing phase."], "structure": {"cell": {"a": 11.032, "b": 4.177, "c": 4.663, "beta": 109.27}, "sites": [["Y", "2a", 0, 0, 0], ["Cu", "4i", 0.2598, 0, 0.8576], ["Sn", "4i", 0.3636, 0, 0.4368]], "relaxed_in": "r²SCAN", "starting_structure": "a calculated one from the Alexandria database"}, "values": {"unscreened_plasma_energy_of_free_electrons_eV": 4.93, "least_unscreened_plasma_energy_over_polarisations_eV": 4.0, "polarisation_of_plasmon_and_onset": "in the direction in which the crystal conducts best", "lowest_plasmon_eV": 13.61, "interband_onset_eV": null, "reflectance_percent": {"450 nm": 52, "550 nm": 56, "633 nm": 56, "650 nm": 55}, "permittivity_at_633_nm": {"ε1": 2.9, "ε2": 24}, "interband_ε2": {"0.5 eV": 18, "0.75 eV": 21, "1 eV": 22, "1.25 eV": 22, "1.5 eV": 24, "2 eV": 23, "3 eV": 16, "5 eV": 8.0}, "colour_CIELAB": {"L*": 79, "a*": 0, "b*": 3, "C*": 3}, "sunlight_absorbed_by_an_opaque_piece_percent": 43, "daylight_through_a_10_nm_film_percent": 21, "width_of_hyperbolic_range_eV": 0.0, "absorption_of_a_small_sphere_in_water_um2_per_um3": {"400 to 700 nm": 14, "700 to 1350 nm": 5.2}, "mean_interband_ε2_from_800_to_2500_nm": 22}, "ground_state": {"method": "r²SCAN", "program": "dft", "energy_above_hull_meV_per_atom": 26, "magnetic_order": "none"}, "notes_on_the_results": {"notes": ["The free electrons' plasma energy is 4.93 eV (5.7 at 9° from a, 4.9 along b and 4.0 nearly perpendicular to the ab plane). The plasmon is given for light polarised in the direction in which the crystal conducts best. With the transitions between bands, the lowest plasmon lies at 13.61 eV, where that polarisation's ε₁ rises through zero and ε₂, with the free electrons' part, is 0.46.", "Up to 8 eV, the mean ε₂ of the transitions between bands has a local peak of 24 at 1.4 eV. For light polarised in the direction in which the crystal conducts best, the ε₂ of the transitions between bands is already over 1 at 0.3 eV, the lowest energy that is looked at, so no onset is given. A clear window, in which it stays under 1 just above the plasmon, is looked for only where the plasmon lies under 5 eV.", "At 633 nm, by axis, ε is −4.9 + 21i at 4° from a, 3.8 + 22i along b and 9.8 + 28i nearly perpendicular to the ab plane. Depending on the polarisation, the reflectance runs from 53 to 59%, a contrast of 6 points.", "The absorption of a small sphere of it in water has no strong, clear peak between 0.5 and 5 eV, but rises to 66 μm² per μm³ by 5 eV. The sphere's plasmon needs ε₁ near −3.5 and a small ε₂.", "From 0.77 eV to 2.91 eV, ε₁ is negative for one polarisation and positive for another, and that is the widest of several such stretches. But to count as hyperbolic it has to be larger in size than ε₂ in both, and no such range is 0.05 eV wide. Within that stretch it comes nearest at 1.16 eV, where ε is −13 + 32i nearly perpendicular to the bc plane and 9.8 + 16i along b."]}, "run_times": {"this_property": ["r²SCAN single point with independent-particle optics (5 atoms, 588 k-points, 294-point k-mesh for the optics, 74 bands, k·p interpolation between the k-points): 82 s on 4 vCPUs (Intel Xeon)."]}}